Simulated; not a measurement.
{"series": "Ni(CO)2*, on the clean faces of conductors", "what_changes": "the face", "about": "These values are gathered from the members' own records, and the series may have further members that aren't given here. A pair of members is compared in the methods that have both. The methods disagree on it if two put it in opposite orders, each by more than any stated margin, and it's otherwise too close to tell if one is within that margin. Signs are counted likewise. A percentage is null where the mean size is within the margin. Agreement between methods doesn't show that they're right.", "quantities": [{"quantity": "the energy of Ni(solid) + 2 CH4(g) + 2 H2O(g) → Ni(CO)2* + 6 H2(g), in eV", "methods_and_checks": ["Plane-wave PAW DFT. rev-vdW-DF2 made the structures and vibrations, from starts that learned potentials proposed, and r²SCAN+rVV10, optB88-vdW and RPBE are single points on those structures. optB88-vdW is close kin to rev-vdW-DF2, so their agreement shows little, and RPBE has no dispersion, so it binds large fragments too weakly. A star marks what is adsorbed. Each fragment is alone in its cell on a clean face, where a film that grows is crowded and rough. Energies are electronic, with no zero-point energy unless they say so. Against 9 binding energies of H, O and small molecules on Ru, Rh and Ir, derived from measurements, the mean absolute error was 0.33 eV (29% of the mean size) in rev-vdW-DF2, 0.49 (43%) in r²SCAN+rVV10, 0.33 (29%) in optB88-vdW and 0.29 (25%) in RPBE. In rev-vdW-DF2, all of them were too strong. RPBE's error is mostly that of NH₃ and two alkanes, which it binds too weakly or not at all. In rev-vdW-DF2, 7 differences between them of over 0.2 eV (0.61 on average) were 25% off, and 100% had the right sign. So rev-vdW-DF2 missed our pass mark (0.2 eV and 25%, with differences under 50% off and 85% right in sign). Trends between faces are barely tested. No measured case had a halogen, a precursor or a large ligand, or was on Mo or a compound. In all 26 whole reactions that were checked against tabulated enthalpies (of metal halides, carbonyls and RuO₄), all four methods put the way from the gaseous precursor to the film too far uphill, by a mean 1.6 to 1.9 eV a molecule (47% to 57% of the mean size). Their spread doesn't show this error, and how it's shared among the steps is unknown."], "members": [{"member": "Ni(111)", "rev-vdW-DF2": 2.58, "r²SCAN+rVV10": 3.13, "optB88-vdW": 2.53, "RPBE": 3.66}, {"member": "NiAl(100)", "rev-vdW-DF2": 1.68, "r²SCAN+rVV10": 2.05, "optB88-vdW": 1.49, "RPBE": 2.18}, {"member": "NiAl(110)", "rev-vdW-DF2": 3.05, "r²SCAN+rVV10": 3.57, "optB88-vdW": 2.86, "RPBE": 3.62}, {"member": "NiSi(010)", "rev-vdW-DF2": 2.4, "r²SCAN+rVV10": 2.79, "optB88-vdW": 2.28, "RPBE": 3.05}, {"member": "NiSi(111)", "rev-vdW-DF2": 2.47, "r²SCAN+rVV10": 2.87, "optB88-vdW": 2.32, "RPBE": 3.05}, {"member": "NiSi₂(111)", "rev-vdW-DF2": 2.98, "r²SCAN+rVV10": 3.52, "optB88-vdW": 2.75, "RPBE": 3.41}, {"member": "Ni₂Al₃(10-11)", "rev-vdW-DF2": 1.87, "r²SCAN+rVV10": 2.24, "optB88-vdW": 1.64, "RPBE": 2.31}, {"member": "δ-Ni₂Si(100)", "rev-vdW-DF2": 2.19, "r²SCAN+rVV10": 2.61, "optB88-vdW": 2.1, "RPBE": 2.81}], "agreement": {"margin": 0.05, "all methods but RPBE": {"on_each_member's_sign": {"agree": 8, "disagree": 0}, "on_each_pair's_order": {"agree": 26, "disagree": 0, "too_close_to_tell": 2}}, "all methods": {"on_each_member's_sign": {"agree": 8, "disagree": 0}, "on_each_pair's_order": {"agree": 24, "disagree": 1, "too_close_to_tell": 3}}, "r²SCAN+rVV10 against rev-vdW-DF2": {"on_each_member's_sign": {"agree": 8, "disagree": 0}, "on_each_pair's_order": {"agree": 27, "disagree": 0, "too_close_to_tell": 1}, "mean_difference": 0.445, "mean_absolute_difference_as_percent_of_the_mean_size": 18.5, "mean_absolute_difference_in_changes_between_members_as_percent_of_their_mean_size": 15.4}, "optB88-vdW against rev-vdW-DF2": {"on_each_member's_sign": {"agree": 8, "disagree": 0}, "on_each_pair's_order": {"agree": 27, "disagree": 0, "too_close_to_tell": 1}, "mean_difference": -0.156, "mean_absolute_difference_as_percent_of_the_mean_size": 6.5, "mean_absolute_difference_in_changes_between_members_as_percent_of_their_mean_size": 13.5}, "RPBE against rev-vdW-DF2": {"on_each_member's_sign": {"agree": 8, "disagree": 0}, "on_each_pair's_order": {"agree": 25, "disagree": 1, "too_close_to_tell": 2}, "mean_difference": 0.609, "mean_absolute_difference_as_percent_of_the_mean_size": 25.3, "mean_absolute_difference_in_changes_between_members_as_percent_of_their_mean_size": 36.4}}}]}